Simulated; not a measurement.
{"material": "amorphous Ti₆₅Bi₂₀Pb₁₅ oxide", "nominal_atomic_percent": {"Bi": 7.27, "O": 63.64, "Pb": 5.45, "Ti": 23.64}, "how_its_cells_were_made": "The learned potential PET-MAD-S 1.6 cooled 6 melts of about 101 atoms (starting temperature 2900 to 3600 K) at 63 to 80 K/ps, with its pressure corrected to DFT's, to 45% of their starting temperature, and then to 300 K in a few ps. VASP, in r²SCAN+rVV10 without spin, then relaxed each glass's atoms and volume at 0 K. Springs kept the hot anions from pairing. So fast a quench leaves more disorder than a real glass has, and the composition may really crystallise or unmix.", "cells": 6, "density": {"method": "The volume that VASP's r²SCAN+rVV10 gave after the learned potential's quench.", "known_error": "It was 4% from the measured density (root mean square) in 45 oxide glasses and dense films.", "g_per_cm3": 5.85}, "thermal_conductivity": {"method": "Calculated by the harmonic theory of Allen and Feldman, in r²SCAN+rVV10 without spin, by our plane-wave PAW DFT code. That relaxed each cell's atoms again at its volume, to 0.003 eV/Å, and found its force constants by perturbation theory, at 500 eV and Γ. They were interpolated to 4×4×4 wavevectors, with the long-ranged forces of the Born charges. A mode's diffusivity sums its couplings to the others by the heat flux, and we gave that sum's delta function a Gaussian's standard deviation of 1 to 1.1 meV, which is four spacings of the lower half of the modes. The modes have Bose–Einstein statistics, and the structure is frozen at every temperature. Anharmonicity, the long free paths of sound waves, any electrons' heat and a film's interfaces are left out.", "known_error": "It usually reads low, and it failed its check on films. For about 55 bulk oxide glasses at room temperature, it gave a median 0.8 of the measured value, and 0.65 to 1.1 for eight in ten. About a quarter of those were measured as diffusivities, which we multiplied by our own heat capacities. For 19 oxide and nitride films the median was 0.8 too, but that range was 0.5 to 1.6, and it predicted the changes between one laboratory's films no better than assuming none. In–Zn and In–Ga–Zn oxides read 0.45 to 0.75, and no oxide of Hf or Zr could be checked. Other temperatures are nearly unchecked, and the cold values can be much lower still, as Si₃N₄'s was at 100 K.", "numerical_tests": "In tests on three to fourteen oxide cells each, other k-points, a higher cutoff or HSE06 moved the value at 300 K by under 2%. Twice the atoms moved Al₂O₃'s by 2%, and SiO₂'s by −1 ± 8%. VASP's force constants, with our own sum, agreed within 3% in two cells.", "cautions": ["Some of these results are doubtful; see the notes after them."], "at_300_k_w_per_m_k": 0.755, "its_standard_error_over_the_cells": 0.03, "by_cell_at_300_k_w_per_m_k": {"1": 0.776, "2": 0.748, "3": 0.785, "4": 0.636, "5": 0.814, "6": 0.77}, "thermal_diffusivity_at_300_k_mm2_per_s": 0.323, "by_temperature_w_per_m_k": {"100 K": 0.353, "150 K": 0.505, "200 K": 0.617, "250 K": 0.697, "300 K": 0.755, "400 K": 0.828, "500 K": 0.868, "600 K": 0.893}, "notes_on_the_results": {"cautions": ["In cells 2, 3 and 4, some interpolated modes away from Γ are imaginary, and are left out."]}}, "minimum_thermal_conductivity": {"method": "Cahill and Pohl's formula, for comparison, with the speeds of sound from Voigt's averages of VASP's r²SCAN+rVV10 elastic constants. For those a learned potential proposed how the ions follow a strain.", "known_error": "For about 75 oxides and nitrides, the value at 300 K was a median 1.0 times the measured one, and 0.7 to 1.6 for eight in ten. Such cells' Young's moduli average about a fifth under the measured ones, so the speeds are probably a tenth low.", "longitudinal_and_transverse_speeds_km_per_s": [4.35, 2.29], "at_300_k_w_per_m_k": 0.81, "at_high_temperature_w_per_m_k": 0.88}, "thermodynamics": {"method": "Our harmonic sums over the same r²SCAN+rVV10 modes of our DFT code, at constant volume.", "known_error": "They weren't checked against measurements. They leave out anharmonicity, expansion, the glass transition and the configurational entropy.", "heat_capacity_j_per_g_k": {"100 K": 0.176, "150 K": 0.257, "200 K": 0.319, "250 K": 0.365, "300 K": 0.399, "400 K": 0.442, "500 K": 0.466, "600 K": 0.481}, "vibrational_entropy_at_300_k_j_per_k_and_mole_of_atoms": 21.8, "zero_point_energy_mev_per_atom": 65.5}, "vibrations": {"method": "Our sums over the same harmonic r²SCAN+rVV10 modes and Allen–Feldman diffusivities of our DFT code, with the cells pooled. A participation ratio is 1 where all atoms share a mode's energy equally.", "known_error": "They weren't checked against measurements. In four cells of various glasses, VASP's wavenumbers agreed within about 5 cm⁻¹ (root mean square). So small a cell describes the lowest band poorly, and overstates a localised mode's participation ratio.", "columns": ["per cent of the modes", "their mean diffusivity in mm²/s", "per cent of the conductivity at 300 K", "their mean participation ratio at Γ", "per cent of the infrared intensity at Γ, by the Born charges of every cell"], "by_wavenumber_per_cm": {"0 to 50": [4.0, 0.474, 7.6, 0.1, 0.3], "50 to 100": [9.7, 0.288, 11.2, 0.16, 1.9], "100 to 150": [7.6, 0.337, 10.0, 0.4, 3.0], "150 to 200": [8.2, 0.354, 11.1, 0.44, 3.7], "200 to 250": [8.8, 0.354, 11.5, 0.43, 4.6], "250 to 300": [8.3, 0.352, 10.3, 0.43, 7.5], "300 to 350": [7.8, 0.331, 8.5, 0.42, 9.3], "350 to 400": [7.3, 0.308, 7.0, 0.39, 9.0], "400 to 450": [6.6, 0.277, 5.3, 0.34, 8.3], "450 to 500": [6.1, 0.255, 4.1, 0.31, 9.7], "500 to 550": [5.1, 0.258, 3.2, 0.3, 10.5], "550 to 600": [4.5, 0.292, 2.9, 0.28, 10.1], "600 to 650": [4.1, 0.295, 2.4, 0.29, 8.3], "650 to 700": [2.9, 0.323, 1.7, 0.28, 5.0], "700 to 750": [2.7, 0.313, 1.3, 0.27, 3.4], "750 to 800": [2.5, 0.278, 1.0, 0.21, 1.8], "800 to 850": [2.4, 0.196, 0.6, 0.14, 2.2], "850 to 900": [1.1, 0.153, 0.2, 0.09, 1.0], "900 to 950": [0.3, 0.079, 0.0, 0.05, 0.3]}}, "dielectric_response": {"method": "Perturbation theory in r²SCAN+rVV10 by our DFT code, on a shifted 2×2×2 mesh, with the ions' part from the harmonic modes at Γ. One soft mode can dominate that part in a cell, so these are medians over every cell.", "known_error": "These weren't themselves checked against measurements. In 356 oxide cells both constants were a median 2% above those of a method in VASP, whose static constant erred by about 25% against measured oxides. That one was 1.6 to 1.8 times too high for five of nine films with much La or Zr, and only 0.4 to 0.6 of the four highest measured constants, those of Nb₂O₅, SrTa₂O₆, LaLuO₃ and a bismuth borate.", "electronic_dielectric_constant": 5.39, "static_dielectric_constant": 31.3, "mean_born_charges_e": {"Bi": 4.57, "O": -2.69, "Pb": 3.36, "Ti": 5.05}}, "run_times": ["r²SCAN+rVV10 relaxation, perturbation theory with a field and Allen–Feldman sums in our DFT code, 6 runs (99 to 104 atoms): 590 to 979 s each on 16 vCPUs (AMD EPYC)."]}